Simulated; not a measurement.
{"material": "amorphous SiO₂/largely crystalline HfO₂ with an oxide layer of Th, at 3.6×10¹⁴ cations/cm²", "family": "thinner and thicker dipole layers between amorphous silica and largely crystalline hafnia", "design": {"dopant": "Th", "codopant": null, "share": 50, "cations": 4}, "added_cations_1e14_per_cm2": {"Th": 3.63}, "method": "Learned potentials made this structure. NEP89 quenched the two films, and PET-MAD relaxed them, and then, with every mass set to 25 u, melted the middle of the stack at 5000 K, held it at 3200 K for 4.5 ps, cooled it to 1400 K in 9 ps and then to 100 K, and relaxed it. r²SCAN at 500 eV (PAW, Γ point, dipole correction) then relaxed it for up to 12 steps, towards 0.12 eV/Å. Atoms tagged 0 stayed where the potentials put them, and those tagged 2 moved as one body. The undoped stacks' and crystalline oxides' values were calculated beforehand in the DFT code, with the same PAW files. A threshold shift is the vacuum step of a blank, which is the same stack with a layer of HfO₂, less this stack's. The blank's layer has as many cations as this one. What HSE06 adds to the blank is taken from a blank with eight. No cell was tested for whether bonds still join the silica to the hafnia.", "check_against_measurements": "At this dose the method failed its check. With La, Al and Y, mean shifts from the blank were 0.165 V off, where predicting no shift gives 0.166, though the three came out in the measured order. From the stack with no layer, which wasn't the check's zero, they were 0.05 V off. The measured values were interpolated or scaled from other doses, and the other elements and quantities are unchecked at this one. No measured shift was compared for Th.", "limits": "There is no silicon channel, gate metal or fixed charge, and the layer was put at the interface by hand. The potentials have no explicit long-range electrostatics. PET-MAD's energies favour large dipoles more than r²SCAN's do, so it probably exaggerates differences between layers. The slab's free faces can set its gap. The melt's height is fixed by an assumed volume for each oxide, which the added thickness mostly repeats.", "note": "This is one small glass. Its step scatters from glass to glass by 0.6 to 1.2 V, depending on the layer, so only the mean of many is a prediction. A state's shares are as the DFT code divides it among the atoms, and another division would give other shares.", "zero_of_the_shifts": "The blank only adds HfO₂ to HfO₂, which should shift nothing, yet its vacuum step lies 0.21 ± 0.05 V from that of the stack with no layer, for an unknown cause. So the zero of these shifts is unsure by about that much, and those from the blank were mostly more negative than the measured ones.", "threshold_shift_of_all_cells_V": {"mean": -0.391, "standard_error": 0.071, "cells": 128, "mean_from_the_stack_with_no_layer": -0.178}, "r2SCAN": {"vacuum_step_hafnia_less_silica_eV": -1.112, "slab_gap_eV": 4.126, "highest_filled_state_shares": {"Si": 0.0, "O": 0.96, "Hf": 0.04, "Th": 0.0}, "lowest_empty_state_shares": {"Si": 0.0, "O": 0.4, "Hf": 0.53, "Th": 0.07}, "threshold_shift_V": -0.824, "largest_force_left_eV_per_angstrom": 0.256, "dopants": {"Th": {"effective_coordination_number": 5.49, "oxygen_bond_angstrom": 2.334, "share_of_its_oxygens_on_Si": 0.33, "share_of_its_oxygens_on_Hf": 0.81}}, "Si_O_Si_bridges": 42, "oxygens_on_one_Si": 12, "O_O_bonds": 0}, "structure_from_the_learned_potentials": {"cell_angstrom": [10.5, 10.5, 28.0], "elements": "Si O O O O Si Si O O O Si O Si O O Si Si O Si Si O O O O O O O Si O O Si O O O O O O O Si O Si Si O O Si O Si O O O O Si O O O O Si O O O Si O O Si O O Si O O Si Si Si O Hf Hf O O O O O O O O Hf O Hf O O O O O Hf O Hf O Hf O O O O O Hf Hf O O Hf Hf O O O O O Hf Hf O O O O Hf Hf O O O O Hf Hf O O O O Hf Hf O O Hf Hf O Hf Hf O O O Hf O O O O Th O O Th O Th O Th O", "tags": "000001011011011100101010101100101100001101100101011011011110000110100100221222121111112221212121122121112212111222111122122112111222222112212211111111111111", "positions_angstrom": [[2.89, 8.423, 5.927], [7.888, 6.806, 6.275], [8.286, 2.009, 7.253], [9.665, 8.575, 5.779], [4.387, 8.602, 5.351], [6.941, 2.256, 12.202], [6.776, 9.222, 8.808], [4.162, 3.482, 9.897], [10.253, 4.169, 13.288], [8.072, 8.752, 7.944], [0.396, 9.82, 12.423], [9.356, 4.644, 10.721], [1.938, 3.24, 6.994], [7.028, 10.222, 10.062], [1.903, 9.761, 13.032], [8.454, 5.733, 9.981], [1.843, 8.073, 8.468], [3.144, 2.26, 6.514], [9.034, 7.633, 12.196], [1.388, 6.0, 6.469], [6.078, 2.237, 10.812], [4.971, 0.527, 5.762], [3.867, 9.262, 11.245], [1.742, 9.541, 5.57], [6.658, 5.573, 14.443], [8.966, 5.626, 8.463], [8.868, 7.128, 10.666], [5.442, 6.287, 13.566], [0.643, 9.047, 7.927], [0.4, 2.81, 6.69], [0.445, 1.366, 10.269], [2.182, 4.626, 6.231], [4.182, 6.644, 10.458], [7.936, 3.499, 12.483], [7.006, 9.18, 5.516], [5.868, 2.868, 6.206], [1.496, 6.551, 8.0], [10.315, 5.756, 6.171], [3.192, 7.804, 11.139], [6.268, 7.926, 9.645], [8.16, 8.385, 6.35], [7.157, 10.104, 11.721], [7.921, 0.991, 12.078], [10.125, 0.452, 6.299], [8.85, 5.644, 6.84], [2.054, 1.805, 10.411], [0.329, 9.528, 6.389], [1.985, 8.014, 10.056], [4.987, 1.571, 8.265], [10.168, 2.362, 11.267], [2.765, 7.215, 12.626], [9.874, 1.693, 7.271], [0.384, 10.397, 10.907], [5.867, 10.199, 12.703], [2.157, 7.042, 5.491], [7.999, 8.871, 12.285], [5.793, 6.743, 10.591], [2.003, 4.432, 11.074], [0.001, 8.265, 12.343], [5.635, 9.435, 7.681], [4.702, 1.822, 6.673], [6.578, 3.609, 8.567], [3.113, 8.473, 7.544], [9.495, 3.649, 11.957], [5.917, 2.213, 13.466], [1.97, 3.516, 8.579], [2.56, 3.362, 10.042], [10.328, 1.296, 8.756], [8.047, 4.34, 6.376], [5.476, 2.712, 9.376], [7.188, 3.207, 7.098], [5.518, 9.542, 6.068], [3.622, 2.118, 20.821], [0.122, 0.648, 22.214], [0.419, 3.901, 17.551], [7.118, 2.118, 20.825], [5.367, 4.606, 22.591], [5.373, 7.047, 22.642], [7.508, 3.507, 15.71], [5.374, 9.855, 22.587], [10.285, 4.965, 16.016], [6.549, 8.823, 16.686], [8.858, 8.546, 18.843], [10.369, 0.314, 15.373], [8.303, 0.561, 15.683], [2.873, 1.748, 16.743], [0.119, 4.646, 20.634], [0.116, 7.369, 20.829], [0.127, 9.897, 20.63], [8.882, 6.545, 13.361], [1.874, 9.852, 22.585], [3.619, 8.824, 18.277], [3.619, 4.647, 20.635], [3.054, 5.805, 16.818], [0.12, 2.121, 20.828], [5.609, 3.687, 14.942], [1.736, 8.688, 19.018], [3.62, 7.367, 20.831], [8.868, 4.606, 22.589], [0.542, 8.693, 15.193], [7.124, 7.365, 20.822], [8.721, 5.231, 14.847], [2.463, 8.295, 14.519], [8.772, 0.819, 18.765], [1.874, 1.794, 22.637], [3.623, 0.648, 22.212], [6.133, 6.821, 16.341], [8.866, 7.05, 22.649], [2.522, 7.972, 16.666], [1.759, 1.032, 15.397], [6.556, 0.95, 17.518], [3.626, 9.892, 20.63], [7.12, 5.899, 22.218], [8.868, 3.236, 21.116], [5.498, 8.902, 19.082], [8.137, 6.493, 16.347], [0.206, 10.03, 17.303], [9.177, 3.444, 18.516], [7.119, 0.65, 22.216], [8.87, 8.486, 21.113], [4.673, 2.119, 15.795], [1.868, 4.602, 22.59], [8.874, 9.858, 22.582], [4.549, 7.009, 17.672], [7.234, 9.764, 18.513], [1.869, 8.483, 21.113], [2.411, 3.785, 16.671], [1.334, 5.797, 17.985], [5.002, 7.377, 14.699], [5.368, 1.799, 22.644], [5.369, 3.238, 21.116], [5.373, 8.484, 21.115], [1.864, 7.044, 22.643], [7.12, 9.895, 20.633], [0.115, 5.898, 22.219], [8.249, 2.149, 17.163], [3.776, 0.042, 17.373], [1.871, 3.236, 21.114], [3.617, 5.897, 22.221], [5.97, 6.946, 12.213], [8.868, 1.798, 22.643], [7.121, 4.643, 20.634], [0.196, 0.579, 18.927], [2.95, 2.594, 13.177], [10.156, 2.17, 16.487], [3.925, 9.814, 14.567], [1.527, 2.073, 18.482], [2.139, 4.597, 13.247], [2.391, 6.172, 14.976], [10.079, 0.246, 13.431], [3.704, 0.568, 12.548], [4.549, 4.919, 13.474], [0.17, 7.749, 17.381], [4.951, 4.977, 16.351], [5.95, 0.084, 15.384], [6.836, 5.537, 10.235]]}, "structure_after_r2SCAN": {"cell_angstrom": [10.5, 10.5, 28.0], "elements": "Si O O O O Si Si O O O Si O Si O O Si Si O Si Si O O O O O O O Si O O Si O O O O O O O Si O Si Si O O Si O Si O O O O Si O O O O Si O O O Si O O Si O O Si O O Si Si Si O Hf Hf O O O O O O O O Hf O Hf O O O O O Hf O Hf O Hf O O O O O Hf Hf O O Hf Hf O O O O O Hf Hf O O O O Hf Hf O O O O Hf Hf O O O O Hf Hf O O Hf Hf O Hf Hf O O O Hf O O O O Th O O Th O Th O Th O", "tags": "000001011011011100101010101100101100001101100101011011011110000110100100221222121111112221212121122121112212111222111122122112111222222112212211111111111111", "positions_angstrom": [[2.89, 8.423, 5.927], [7.888, 6.806, 6.275], [8.286, 2.009, 7.253], [9.665, 8.575, 5.779], [4.387, 8.602, 5.351], [7.071, 2.253, 12.099], [6.776, 9.222, 8.808], [4.18, 3.483, 9.894], [10.312, 4.115, 13.288], [8.072, 8.752, 7.944], [0.542, 9.825, 12.324], [9.544, 4.765, 10.729], [1.938, 3.24, 6.994], [7.083, 10.234, 10.021], [2.083, 9.773, 12.823], [8.553, 5.779, 9.992], [1.843, 8.073, 8.468], [3.144, 2.26, 6.514], [9.175, 7.671, 12.128], [1.388, 6.0, 6.469], [6.091, 2.192, 10.783], [4.971, 0.527, 5.762], [4.069, 9.235, 10.972], [1.742, 9.541, 5.57], [6.784, 5.718, 14.31], [8.966, 5.626, 8.463], [8.947, 7.213, 10.595], [5.483, 6.335, 13.465], [0.643, 9.047, 7.927], [0.4, 2.81, 6.69], [0.493, 1.366, 10.231], [2.182, 4.626, 6.231], [4.269, 6.58, 10.306], [8.007, 3.544, 12.292], [7.006, 9.18, 5.516], [5.868, 2.868, 6.206], [1.496, 6.551, 8.0], [10.315, 5.756, 6.171], [3.347, 7.791, 10.997], [6.346, 7.896, 9.601], [8.16, 8.385, 6.35], [7.309, 10.12, 11.655], [8.08, 1.018, 11.949], [10.125, 0.452, 6.299], [8.85, 5.644, 6.84], [2.112, 1.785, 10.358], [0.329, 9.528, 6.389], [2.036, 8.003, 10.046], [4.987, 1.571, 8.265], [10.255, 2.402, 11.208], [3.031, 7.269, 12.512], [9.874, 1.693, 7.271], [0.422, 10.378, 10.807], [6.012, 10.25, 12.598], [2.157, 7.042, 5.491], [8.151, 8.915, 12.271], [5.868, 6.712, 10.526], [2.025, 4.396, 11.134], [0.153, 8.268, 12.289], [5.635, 9.435, 7.681], [4.702, 1.822, 6.673], [6.578, 3.609, 8.567], [3.113, 8.473, 7.544], [9.6, 3.693, 11.899], [6.137, 2.213, 13.421], [1.97, 3.516, 8.579], [2.572, 3.379, 10.047], [10.328, 1.296, 8.756], [8.047, 4.34, 6.376], [5.481, 2.713, 9.36], [7.188, 3.207, 7.098], [5.518, 9.542, 6.068], [3.965, 2.224, 20.459], [0.464, 0.754, 21.852], [0.72, 4.085, 17.51], [7.46, 2.224, 20.464], [5.71, 4.711, 22.229], [5.716, 7.152, 22.28], [7.744, 3.589, 15.528], [5.716, 9.961, 22.225], [10.425, 4.977, 15.958], [6.767, 8.928, 16.333], [9.15, 8.629, 18.486], [10.677, 0.353, 15.268], [8.65, 0.668, 15.609], [3.067, 1.893, 16.526], [0.462, 4.752, 20.272], [0.459, 7.475, 20.467], [0.47, 10.003, 20.268], [9.034, 6.554, 13.254], [2.217, 9.958, 22.223], [3.945, 8.942, 17.989], [3.962, 4.752, 20.273], [3.315, 5.911, 16.567], [0.462, 2.226, 20.466], [5.819, 3.784, 14.798], [2.13, 8.605, 18.724], [3.963, 7.473, 20.469], [9.21, 4.711, 22.227], [0.776, 8.809, 15.09], [7.467, 7.471, 20.46], [8.88, 5.28, 14.78], [2.716, 8.335, 14.313], [8.967, 0.885, 18.532], [2.217, 1.9, 22.275], [3.965, 0.754, 21.85], [6.337, 6.918, 16.186], [9.209, 7.156, 22.287], [2.861, 8.054, 16.397], [1.975, 1.247, 15.114], [6.774, 1.078, 17.259], [3.969, 9.998, 20.268], [7.463, 6.005, 21.856], [9.211, 3.341, 20.754], [5.831, 9.008, 18.737], [8.294, 6.522, 16.252], [0.715, 10.167, 17.228], [9.485, 3.437, 18.451], [7.462, 0.756, 21.854], [9.212, 8.591, 20.752], [4.842, 2.271, 15.645], [2.21, 4.708, 22.228], [9.217, 9.964, 22.22], [4.813, 7.082, 17.507], [7.539, 9.859, 18.162], [2.212, 8.589, 20.751], [2.562, 3.915, 16.242], [1.689, 5.878, 17.806], [4.977, 7.373, 14.615], [5.71, 1.904, 22.282], [5.712, 3.344, 20.754], [5.716, 8.589, 20.753], [2.206, 7.15, 22.281], [7.463, 10.001, 20.271], [0.458, 6.004, 21.857], [8.472, 2.217, 16.968], [4.023, 0.169, 17.057], [2.214, 3.342, 20.752], [3.96, 6.003, 21.859], [5.996, 7.024, 12.128], [9.211, 1.904, 22.281], [7.464, 4.749, 20.272], [0.394, 1.004, 18.599], [3.207, 2.558, 12.985], [10.521, 2.108, 16.634], [4.101, 9.905, 14.327], [1.953, 2.435, 18.363], [2.226, 4.428, 13.349], [2.446, 6.232, 14.788], [10.277, 0.283, 13.337], [3.842, 0.565, 12.242], [4.668, 4.92, 13.395], [0.508, 7.894, 17.254], [5.176, 5.011, 16.244], [6.034, 0.218, 15.158], [6.951, 5.522, 10.27]]}, "run_times": ["melt and quench of 2 cells with the learned potential PET-MAD, 64 runs (156 atoms): 2,173 to 4,870 s each on 4 vCPUs (AMD EPYC, Intel Xeon).", "r²SCAN relaxation, 128 runs (156 atoms): 116 to 802 s each on 16 vCPUs (AMD EPYC, Intel Xeon).", "HSE06 single point, 4 runs (156 atoms): 356 to 681 s each on 16 vCPUs (AMD EPYC, Intel Xeon)."]}